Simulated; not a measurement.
{"material": "amorphous SrTiO₃ on 4H-SiC", "family": "amorphous insulators on GaN and silicon carbide", "design": {"channel": "4H-SiC", "host": "Sr", "guest": "Ti", "share": 0.5, "nitrogen": 0}, "what": "one cell of amorphous SrTiO₃", "formula": "Sr21Ti21O63", "method": "Quenched from the melt with the learned potential PET-MAD, which also gave the vibrations, and relaxed with its cell in r²SCAN (our DFT code). The gap with vibrations is from one snapshot, so its difference from the gap at rest is noisy. A gap is at Γ. It passes over one filled level for every 20 anions, and up to as many empty ones that are spread over fewer than ten atoms. The optical permittivity is from r²SCAN in VASP.", "check_against_measurements": {"summary": "Barriers for holes were compared with 18 photoemission values from three groups, mostly of simple oxides on GaN. A change of insulator within one group's values was 0.63 eV off, against 1.03 eV for predicting no change, but among the metal oxides alone it was hardly better than predicting no change. Barriers for electrons failed the same check (1.6 eV off, no better than no change), and oxynitrides, the interface's own dipole and the other properties are unchecked.", "properties": {"barrier for holes": {"bar": "missed, with an error in a change of 0.63 eV, where 0.5 was allowed and predicting no change gives 1.03", "least_change_taken_as_resolved": "0.65 eV"}}, "failed": {"barrier for electrons": "an error in a change of 1.63 eV, against a bar of 0.50 and 1.60 for predicting no change"}}, "known_limit": "Against 12 measured cases on GaN and SiC, ten of this method's conduction edges were within about 0.8 eV, as often high as low. MgO's was about 3 eV too low, and that of an oxide of Al and Ti 1.5 eV too high. So a change in the barrier for electrons between insulators was no better than predicting none.", "caveats": ["By our own rule, a cell is partly crystallised if its cations' strongest Bragg peak is over half a perfect crystal's. Glassy ones have 0.15 to 0.4 of it, and some lie between.", "The hybrid's gaps of these glasses can miss those of real films by about 2 eV either way. Silica's is 9.9 eV against a measured 8.9 (Afanas'ev and Stesmans, 2000), and MgO's barriers on GaN are 2.3 eV for holes and 0.1 for electrons, against a measured 1.2 and 2.8 (Supardan and colleagues, 2019)."], "quench_ps": 13.8, "partly_crystallised": false, "density_g_cm3": 3.807, "optical_permittivity_zz": 3.451, "gap_ev": {"r2scan": 4.209, "hse06": 5.44, "dielectric_dependent_pbe0": 6.619, "dielectric_dependent_pbe0_with_vibrations": 6.195}, "cations": {"Sr": {"anions_around": 6.476, "median_bond_angstrom": 2.56}, "Ti": {"anions_around": 4.714, "median_bond_angstrom": 1.867}}, "largest_force_left_ev_angstrom": 0.053, "structure_from_learned_potential": {"lattice_angstrom": [[11.889, 0.0, 0.0], [0.0, 11.889, 0.0], [0.0, 0.0, 11.889]], "sites_fractional": [["O", 0.9805, 0.8077, 0.1285], ["Sr", 0.6515, 0.7793, 0.5607], ["Ti", 0.156, 0.6735, 0.5311], ["Ti", 0.2193, 0.783, 0.1056], ["Sr", 0.9841, 0.3542, 0.6076], ["Sr", 0.3531, 0.9569, 0.567], ["O", 0.8628, 0.5922, 0.7339], ["O", 0.6264, 0.8808, 0.9419], ["O", 0.8655, 0.2489, 0.1739], ["O", 0.168, 0.315, 0.7069], ["O", 0.3033, 0.316, 0.0207], ["O", 0.8457, 0.9692, 0.9218], ["Ti", 0.0093, 0.7495, 0.2638], ["Ti", 0.6967, 0.0288, 0.9582], ["O", 0.0522, 0.7374, 0.4406], ["Ti", 0.168, 0.8849, 0.3992], ["Sr", 0.0037, 0.3816, 0.2597], ["Ti", 0.7235, 0.5513, 0.6879], ["Sr", 0.0309, 0.0288, 0.1533], ["Sr", 0.8956, 0.6043, 0.4435], ["O", 0.2536, 0.5608, 0.4765], ["O", 0.718, 0.5822, 0.5391], ["O", 0.8544, 0.7843, 0.3319], ["O", 0.648, 0.6789, 0.7374], ["O", 0.511, 0.0762, 0.3339], ["Sr", 0.1293, 0.3198, 0.9123], ["Ti", 0.2604, 0.4469, 0.3633], ["O", 0.1411, 0.1799, 0.2981], ["O", 0.6986, 0.2352, 0.4637], ["Ti", 0.2918, 0.2315, 0.6882], ["O", 0.1786, 0.6643, 0.0239], ["O", 0.8414, 0.0106, 0.2545], ["Ti", 0.1739, 0.2227, 0.4366], ["O", 0.3975, 0.334, 0.6693], ["O", 0.4934, 0.8505, 0.4625], ["Ti", 0.391, 0.2153, 0.9482], ["O", 0.5458, 0.543, 0.9948], ["Sr", 0.3226, 0.5259, 0.0827], ["Ti", 0.7287, 0.3825, 0.4892], ["O", 0.032, 0.0146, 0.7634], ["O", 0.9962, 0.7326, 0.8444], ["O", 0.6149, 0.4658, 0.7751], ["O", 0.9879, 0.3911, 0.0419], ["Ti", 0.5424, 0.4457, 0.2884], ["Sr", 0.3494, 0.1872, 0.2237], ["O", 0.654, 0.523, 0.2085], ["O", 0.4144, 0.1129, 0.051], ["O", 0.0785, 0.5063, 0.8235], ["O", 0.1958, 0.4551, 0.2322], ["Sr", 0.6927, 0.1706, 0.253], ["Ti", 0.9201, 0.094, 0.8567], ["O", 0.7671, 0.3863, 0.6394], ["O", 0.4326, 0.8894, 0.7591], ["O", 0.4035, 0.5185, 0.289], ["Ti", 0.5011, 0.4573, 0.87], ["Sr", 0.7965, 0.7843, 0.8387], ["O", 0.8605, 0.4058, 0.4204], ["Sr", 0.1517, 0.858, 0.8359], ["Ti", 0.8754, 0.2869, 0.0335], ["O", 0.6621, 0.0343, 0.1005], ["O", 0.5259, 0.0743, 0.6287], ["O", 0.7574, 0.3991, 0.004], ["Sr", 0.7422, 0.0816, 0.5871], ["O", 0.9824, 0.6028, 0.2463], ["O", 0.1654, 0.6995, 0.688], ["O", 0.9987, 0.1719, 0.9657], ["O", 0.7883, 0.1727, 0.9455], ["O", 0.321, 0.3061, 0.3876], ["O", 0.1398, 0.9508, 0.5528], ["O", 0.583, 0.4255, 0.4344], ["Sr", 0.4733, 0.9304, 0.0859], ["Ti", 0.5523, 0.9861, 0.7503], ["Sr", 0.3884, 0.7254, 0.33], ["Ti", 0.8715, 0.9321, 0.376], ["O", 0.3695, 0.7514, 0.1163], ["O", 0.7097, 0.9452, 0.431], ["O", 0.262, 0.7837, 0.4845], ["O", 0.1762, 0.7743, 0.2611], ["O", 0.2732, 0.9724, 0.3512], ["O", 0.2845, 0.1568, 0.5505], ["O", 0.0283, 0.9282, 0.3332], ["O", 0.528, 0.31, 0.2339], ["O", 0.9069, 0.9766, 0.5322], ["Sr", 0.4999, 0.7273, 0.868], ["Sr", 0.2634, 0.4965, 0.6857], ["Sr", 0.6909, 0.2768, 0.8071], ["Ti", 0.0248, 0.6182, 0.7438], ["O", 0.3061, 0.1615, 0.828], ["O", 0.5094, 0.3099, 0.908], ["O", 0.1242, 0.3691, 0.4382], ["O", 0.5709, 0.8467, 0.2436], ["O", 0.3805, 0.5429, 0.8433], ["O", 0.0418, 0.5607, 0.5875], ["Sr", 0.9852, 0.6037, 0.0208], ["Sr", 0.4855, 0.2355, 0.491], ["O", 0.0526, 0.1707, 0.5343], ["O", 0.5912, 0.094, 0.8586], ["Sr", 0.7581, 0.8327, 0.1448], ["Ti", 0.6895, 0.5267, 0.0582], ["Ti", 0.5683, 0.9385, 0.3633], ["Ti", 0.0289, 0.0353, 0.6044], ["O", 0.6829, 0.9207, 0.7053], ["O", 0.1987, 0.9139, 0.0341], ["O", 0.7687, 0.651, 0.025], ["O", 0.8718, 0.169, 0.7328]]}, "structure_after_r2scan": {"lattice_angstrom": [[11.987, -0.08, 0.228], [-0.08, 11.878, -0.03], [0.228, -0.03, 11.809]], "sites_fractional": [["O", 0.9736, 0.8048, 0.1233], ["Sr", 0.6425, 0.7714, 0.5681], ["Ti", 0.1555, 0.6789, 0.5256], ["Ti", 0.2232, 0.7846, 0.094], ["Sr", 0.9821, 0.3633, 0.6098], ["Sr", 0.3526, 0.9573, 0.5696], ["O", 0.8617, 0.5901, 0.7314], ["O", 0.6347, 0.8704, 0.9568], ["O", 0.8776, 0.2419, 0.1733], ["O", 0.1693, 0.3258, 0.7017], ["O", 0.2926, 0.3285, 0.0218], ["O", 0.8478, 0.9662, 0.916], ["Ti", 0.0099, 0.7496, 0.2567], ["Ti", 0.7005, 0.0212, 0.9646], ["O", 0.0554, 0.7416, 0.4348], ["Ti", 0.1732, 0.887, 0.3848], ["Sr", 0.0099, 0.3851, 0.259], ["Ti", 0.7222, 0.547, 0.6907], ["Sr", 0.0283, 0.0283, 0.1443], ["Sr", 0.8975, 0.6082, 0.4439], ["O", 0.259, 0.5682, 0.4767], ["O", 0.7187, 0.579, 0.542], ["O", 0.8576, 0.7809, 0.332], ["O", 0.645, 0.6713, 0.7453], ["O", 0.5182, 0.0721, 0.354], ["Sr", 0.1293, 0.3318, 0.9087], ["Ti", 0.2636, 0.452, 0.3652], ["O", 0.15, 0.1771, 0.3116], ["O", 0.7008, 0.2364, 0.4633], ["Ti", 0.2902, 0.2399, 0.6929], ["O", 0.179, 0.6651, 0.0165], ["O", 0.8434, 0.0081, 0.2554], ["Ti", 0.1778, 0.2321, 0.4452], ["O", 0.3977, 0.3434, 0.679], ["O", 0.4919, 0.8456, 0.4683], ["Ti", 0.3745, 0.2191, 0.9589], ["O", 0.5454, 0.5307, 0.9894], ["Sr", 0.3233, 0.5282, 0.0817], ["Ti", 0.7319, 0.3839, 0.4898], ["O", 0.0317, 0.0195, 0.7552], ["O", 0.9902, 0.7363, 0.8414], ["O", 0.6105, 0.4548, 0.7711], ["O", 0.9873, 0.3959, 0.0428], ["Ti", 0.5437, 0.4391, 0.29], ["Sr", 0.3567, 0.1599, 0.2523], ["O", 0.6565, 0.5098, 0.2018], ["O", 0.3925, 0.1139, 0.061], ["O", 0.0751, 0.5133, 0.8175], ["O", 0.1986, 0.4674, 0.2372], ["Sr", 0.6992, 0.1706, 0.2553], ["Ti", 0.9163, 0.096, 0.8516], ["O", 0.7674, 0.3834, 0.64], ["O", 0.434, 0.8859, 0.7638], ["O", 0.4096, 0.5173, 0.2873], ["Ti", 0.4924, 0.4486, 0.8642], ["Sr", 0.7918, 0.7799, 0.8397], ["O", 0.8649, 0.4086, 0.4201], ["Sr", 0.1427, 0.864, 0.8344], ["Ti", 0.8816, 0.2845, 0.0327], ["O", 0.6632, 0.0313, 0.109], ["O", 0.5269, 0.0795, 0.6378], ["O", 0.7601, 0.3902, 0.9975], ["Sr", 0.7408, 0.0799, 0.5835], ["O", 0.9814, 0.6023, 0.2427], ["O", 0.1614, 0.7095, 0.6822], ["O", 0.9983, 0.1807, 0.9545], ["O", 0.7897, 0.1668, 0.9512], ["O", 0.3233, 0.3114, 0.3939], ["O", 0.1442, 0.9645, 0.5332], ["O", 0.588, 0.4276, 0.4351], ["Sr", 0.4766, 0.9379, 0.0892], ["Ti", 0.5509, 0.9856, 0.754], ["Sr", 0.3912, 0.7287, 0.3211], ["Ti", 0.8759, 0.9296, 0.3744], ["O", 0.3746, 0.7558, 0.0946], ["O", 0.7115, 0.9329, 0.4339], ["O", 0.2613, 0.7911, 0.4736], ["O", 0.1766, 0.7707, 0.2486], ["O", 0.2869, 0.9608, 0.3222], ["O", 0.2891, 0.161, 0.5563], ["O", 0.0317, 0.9264, 0.3229], ["O", 0.5297, 0.2987, 0.247], ["O", 0.9093, 0.983, 0.5262], ["Sr", 0.4947, 0.724, 0.884], ["Sr", 0.2658, 0.5084, 0.6871], ["Sr", 0.6882, 0.2705, 0.818], ["Ti", 0.0216, 0.6237, 0.739], ["O", 0.2921, 0.1731, 0.8356], ["O", 0.4999, 0.3021, 0.9109], ["O", 0.1257, 0.3766, 0.439], ["O", 0.5661, 0.8433, 0.2457], ["O", 0.3773, 0.5429, 0.8486], ["O", 0.0419, 0.5673, 0.582], ["Sr", 0.9832, 0.6062, 0.0176], ["Sr", 0.4901, 0.2427, 0.4981], ["O", 0.0525, 0.1814, 0.5431], ["O", 0.5917, 0.0817, 0.8726], ["Sr", 0.755, 0.8219, 0.1482], ["Ti", 0.6878, 0.5165, 0.0498], ["Ti", 0.5725, 0.9324, 0.3697], ["Ti", 0.0307, 0.0402, 0.5971], ["O", 0.6789, 0.9181, 0.7058], ["O", 0.1886, 0.9144, 0.0282], ["O", 0.7675, 0.6421, 0.0206], ["O", 0.8609, 0.1656, 0.7318]]}, "run_times": ["r²SCAN and HSE06 on the channel's crystal in our DFT code (8 atoms): 8 s on 16 vCPUs (Intel Xeon).", "melt, quench and vibrations of the glass with PET-MAD, 6 runs (105 atoms): 3,037 to 3,179 s each on 4 vCPUs (AMD EPYC).", "r²SCAN relaxation of the glass in our DFT code, 6 runs (105 atoms): 158 to 1,038 s each on 16 vCPUs (AMD EPYC, Intel Xeon).", "levels of the glass in our DFT code, once with HSE06 and twice with dielectric-dependent PBE0, 6 runs (105 atoms): 430 to 1,844 s each on 16 vCPUs (AMD EPYC, Intel Xeon).", "melt and quench of the insulator on the channel with PET-MAD, 10 runs (275 atoms): 987 to 1,497 s each on 16 vCPUs (AMD EPYC).", "r²SCAN relaxation of the stack in our DFT code, 10 runs (371 atoms): 227 to 561 s each on 16 vCPUs (AMD EPYC, Intel Xeon)."]}